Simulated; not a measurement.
{"formula": "Na2SrCl4", "space_group": "Cmcm", "property": "spin–orbit splittings at the band edges", "method": {"name": "r²SCAN with spin–orbit coupling", "program": "dft", "known_error": "In our tests on 11 semiconductors with no atom heavier than tellurium, r²SCAN's split-off energies were typically 5% under the measured ones (in Carrier and Wei, arXiv:cond-mat/0403409), while its gaps are usually too narrow, and its spin splittings have had only one test against measurement (Sakano et al., arXiv:1205.3005)."}, "notes": ["The bands, and so the gap, were made self-consistent with spin–orbit coupling, with no atom moved.", "The crystal has an inversion, which with time reversal keeps every level twofold, so no band's spins are split.", "Coordinates of k are in the reciprocal axes of the conventional cell.", "The remaining notes are on the crystal's structure and ground state.", "The gap of a halide in r²SCAN+rVV10 is typically 25 to 35% too narrow, by our tests."], "caution": "The crystal's structure or ground state is in some doubt; see the notes after the results.", "structure": {"cell": {"a": 3.988, "b": 12.873, "c": 13.218}, "sites": [["Na", "8f", 0, 0.3701, 0.0631], ["Sr", "4c", 0, 0.1159, 0.25], ["Cl", "4a", 0, 0, 0], ["Cl", "4c", 0, 0.4551, 0.25], ["Cl", "8f", 0, 0.2771, 0.6207]], "relaxed_in": "r²SCAN+rVV10", "starting_structure": "a calculated one from the Alexandria database"}, "values": {"r²SCAN_gap_without_the_coupling_eV": 5.7, "r²SCAN_gap_with_the_coupling_eV": 5.69, "valence_top_at": "Γ", "conduction_bottom_at": "zone-boundary point k = (0, 1, 0)", "valence_spin_splitting_meV": 0, "valence_spin_splitting_coefficient_α_eV_Å": 0, "conduction_spin_splitting_meV": 0, "conduction_spin_splitting_coefficient_α_eV_Å": 0}, "ground_state": {"method": "r²SCAN+rVV10", "program": "dft", "energy_above_hull_meV_per_atom": 29, "magnetic_order": "none"}, "notes_on_the_results": {"notes": ["Without the coupling, neither edge is a threefold level that lies clear of the other bands, so no split-off energy is given.", "The remaining notes are on the crystal's structure and ground state.", "Learned potentials relaxed some other structures of this formula and put them higher, and DFT didn't calculate them, so one may still be lower."]}, "run_times": {"this_property": ["r²SCAN single point, 2 runs (14 atoms): 11 s (40 k-points) and 40 s (180 k-points) on 4 vCPUs (Intel Xeon).", "r²SCAN single point with band energies (14 atoms, 40 k-points, bands at 50 k-points): 10 s on 16 vCPUs (Intel Xeon).", "r²SCAN single point with band energies, 2 runs (14 atoms, 40 k-points): 12 s (bands at 7 k-points) and 18 s (bands at 15 k-points) on 4 vCPUs (Intel Xeon).", "r²SCAN+SOC single point with band energies (14 atoms, 40 k-points, with a search for the band edges over many further k-points): 21 s on 16 vCPUs (Intel Xeon).", "Together these used 14 vCPU-minutes."]}}